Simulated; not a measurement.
{"formula": "OsTe2", "space_group": "Pnnm", "property": "Seebeck coefficient against doping and temperature", "of": {"carriers": "holes"}, "method": {"name": "Boltzmann equation at a constant relaxation time, on r²SCAN's bands with spin–orbit coupling", "program": "The DFT code and BoltzTraP2 26.3.1", "known_error": "In our tests on 18 doped crystals with gaps under 1 eV in r²SCAN, it missed 76 measured coefficients by 24 μV/K in the median, and nine in ten by under 100."}, "notes": ["BoltzTraP2 interpolated the bands from 343 k-points that symmetry leaves distinct, and misses further points near the edges by about 2 meV.", "Each mass is that of one parabolic band with as many holes and the same conductivity or Seebeck coefficient. Those are of the holes alone, and count the undoped crystal's own among them.", "The values without an axis are for grains of all orientations side by side.", "While one sign of carrier conducts, the coefficient depends on how the relaxation time changes with energy, and not on its length. The second set of values has scattering in proportion to the density of states, which in doped crystals missed measurements by more, nearly always falling short, and sometimes had the wrong sign.", "Doping only moves the Fermi level in the static crystal's bands, which is crude at 10²¹ per cm³. Phonon drag and polarons are left out, and whether the crystal can be so doped or so heated isn't calculated."], "caution": "Some of these results are doubtful; see the notes after them.", "structure": {"cell": {"a": 5.32, "b": 6.436, "c": 4.072}, "sites": [["Os", "2a", 0, 0, 0], ["Te", "4g", 0.2224, 0.367, 0]], "relaxed_in": "r²SCAN", "starting_structure": "a calculated one from the Materials Cloud three-dimensional crystals database, as copied in the data set Massive Atomic Diversity"}, "values": {"net_doping_per_cm3": [1e+18, 1e+19, 1e+20, 1e+21], "seebeck_coefficient_microvolt_per_K": {"300 K": [463, 270, 113, 73], "600 K": [595, 406, 231, 126], "900 K": [92, 467, 316, 166]}, "seebeck_coefficient_with_scattering_by_density_of_states_microvolt_per_K": {"300 K": [398, 206, 48, -13], "600 K": [490, 302, 119, 12], "900 K": [-71, 326, 187, 51]}, "seebeck_coefficient_by_axis_microvolt_per_K": {"a": {"300 K": [463, 270, 111, 46], "600 K": [579, 389, 209, 93], "900 K": [84, 436, 282, 131]}, "b": {"300 K": [475, 282, 129, 79], "600 K": [620, 431, 254, 135], "900 K": [167, 494, 336, 175]}, "c": {"300 K": [454, 260, 104, 101], "600 K": [599, 413, 244, 154], "900 K": [48, 482, 342, 191]}}, "conductivity_over_relaxation_time_1e18_per_ohm_m_s": {"300 K": [0.055, 0.54, 4.6, 26], "600 K": [0.04, 0.4, 3.6, 24], "900 K": [0.11, 0.31, 2.8, 23]}, "conductivity_over_relaxation_time_by_axis_1e18_per_ohm_m_s": {"a": {"300 K": [0.08, 0.78, 6.7, 30], "600 K": [0.056, 0.54, 4.8, 26], "900 K": [0.13, 0.38, 3.4, 23]}, "b": {"300 K": [0.035, 0.34, 3.2, 24], "600 K": [0.029, 0.29, 2.8, 22], "900 K": [0.08, 0.25, 2.4, 21]}, "c": {"300 K": [0.051, 0.5, 3.9, 24], "600 K": [0.036, 0.35, 3.2, 25], "900 K": [0.11, 0.3, 2.8, 24]}}, "undoped_seebeck_coefficient_microvolt_per_K": {"600 K": -98, "900 K": -93}, "undoped_seebeck_coefficient_with_scattering_by_density_of_states_microvolt_per_K": {"600 K": -220, "900 K": -205}, "undoped_seebeck_coefficient_by_axis_microvolt_per_K": {"a": {"600 K": -43, "900 K": -95}, "b": {"600 K": -45, "900 K": -22}, "c": {"600 K": -200, "900 K": -138}}, "undoped_conductivity_over_relaxation_time_1e18_per_ohm_m_s": {"600 K": 0.0053, "900 K": 0.11}, "undoped_conductivity_over_relaxation_time_by_axis_1e18_per_ohm_m_s": {"a": {"600 K": 0.0067, "900 K": 0.13}, "b": {"600 K": 0.0037, "900 K": 0.078}, "c": {"600 K": 0.0055, "900 K": 0.12}}, "undoped_carriers_of_each_sign_per_cm3": {"600 K": 5.6e+16, "900 K": 1.4e+18}, "fermi_level_below_the_valence_band_top_eV": {"300 K": [-0.07, -0.01, 0.08, 0.23], "600 K": [-0.22, -0.1, 0.03, 0.21], "900 K": [-0.36, -0.23, -0.05, 0.17]}, "conductivity_mass_in_electron_masses": {"300 K": [0.51, 0.52, 0.61, 1.1], "600 K": [0.7, 0.71, 0.79, 1.2], "900 K": [0.94, 0.95, 0.99, 1.2]}, "seebeck_mass_in_electron_masses": {"300 K": [0.79, 0.8, 0.9, 2.5], "600 K": [1.2, 1.2, 1.3, 2.4], "900 K": [1.7, 1.7, 1.8, 2.4]}, "highest_power_factor_over_relaxation_time_1e10_W_per_m_K2_s": {"300 K": 14, "600 K": 39, "900 K": 63}, "doping_at_that_power_factor_per_cm3": {"300 K": 1e+21, "600 K": 1e+21, "900 K": 1e+21}, "seebeck_coefficient_at_that_power_factor_microvolt_per_K": {"300 K": 73, "600 K": 126, "900 K": 166}, "with_a_coefficient_of_at_least_100_microvolt_per_K": {"highest_power_factor_over_relaxation_time_1e10_W_per_m_K2_s": {"300 K": 6.0}, "doping_at_that_power_factor_per_cm3": {"300 K": 1e+20}, "seebeck_coefficient_at_that_power_factor_microvolt_per_K": {"300 K": 101}}, "gap_of_these_bands_eV": 0.72}, "ground_state": {"method": "r²SCAN", "program": "dft", "energy_above_hull_meV_per_atom": 0, "magnetic_order": "none"}, "notes_on_the_results": {"notes": ["The undoped crystal's own electrons and holes change the coefficient by 10 μV/K or more up to 10¹⁹ per cm³ at 900 K, and the second set's often at heavier doping and lower temperature too. Those values hang on the gap, and on giving electrons and holes the same relaxation time. r²SCAN usually makes a gap too narrow. HSE06 gives these bands a gap of 1.07 eV.", "The bands have a gap of 0.72 eV, against a gap of 0.75 eV without spin–orbit coupling.", "Within 0.3 eV of their top, the valence bands have maxima at a point near k = (0.36, 0, 0) (2 valleys). Here k is in the reciprocal axes of the conventional cell. Valleys with a barrier of under 15 meV between them count as one.", "The undoped values hang on the gap, and the coefficient above all on the assumption that electrons and holes have the same relaxation time. At 600 K they hold only for a perfect crystal, since a real one's defects can outnumber so few carriers. At 300 K the gap is too wide for the sums to give them.", "The highest power factor is sought among the dopings of 10¹⁷ to 10²¹ per cm³ that give the coefficient the carriers' own sign, and leave the Fermi level within 0.5 eV of the gap. At 300, 600 and 900 K it is still rising at one of those limits. At 300 K its coefficient is under 100 μV/K in size, so the carriers' own conduction of heat would leave a poor thermoelectric.", "The remaining notes are on the crystal's structure and ground state.", "Without spin–orbit coupling, a narrow gap in r²SCAN of a compound of Sb, Te, Hg or Tl can be too wide as well as too narrow."]}, "run_times": {"this_property": ["r²SCAN+SOC single point with band energies, 3 runs (6 atoms, 120 k-points): from 10 s (bands at 60 k-points) to 24 s (bands at 180 k-points) on 16 vCPUs (AMD EPYC), summing to 54 s.", "BoltzTraP2, band interpolation and Boltzmann transport (6 atoms, 7 bands, 343 irreducible k-points): 6 s on 4 vCPUs (AMD EPYC).", "BoltzTraP2, band interpolation and search for valleys (6 atoms, 7 bands, 343 irreducible k-points): 4 s on 4 vCPUs (AMD EPYC).", "Together these used 15 vCPU-minutes."]}}